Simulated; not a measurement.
{"formula": "PdAg2Zn", "space_group": "P4/mmm", "property": "electric field gradients and quadrupole couplings", "method": {"name": "r²SCAN", "program": "our DFT code", "known_error": "In our tests on 74 crystals, 83 quadrupole couplings of various elements lay typically 10% from the measured ones, and within 25% four times in five, though small ones can be far off."}, "notes": ["The gradients are for atoms at rest. Vzz is the tensor's principal value of largest size. A coupling is the size of eQVzz/h, for the isotope's tabulated quadrupole moment Q (Stone, IAEA, INDC(NDS)-0833, 2021).", "The gradient at Pd is what is left of large parts that cancel. In our repeats of gradients over 0.3 × 10²¹ V/m² that passed our other checks, our DFT code's and VASP's sizes differed by over a quarter at 3 of 36 sites of Pd and 12 of 55 of Pt."], "caution": "Some of these results are doubtful; see the notes after them.", "values": {"sites": {"Pd": {"Vzz_1e21_V_per_m2": -4.51, "asymmetry": 0.0, "isotope": "105Pd", "quadrupole_coupling_size_MHz": 72.0, "highest_NQR_line_MHz": 21.6}, "Ag": {"Vzz_1e21_V_per_m2": 5.75, "asymmetry": 0.86}, "Zn": {"Vzz_1e21_V_per_m2": 2.36, "asymmetry": 0.0, "Vzz_axis": "along c", "isotope": "67Zn", "quadrupole_coupling_size_MHz": 6.96, "highest_NQR_line_MHz": 2.09}}}, "structure": {"cell": {"a": 3.906, "c": 4.101}, "sites": [["Pd", "1a", 0, 0, 0], ["Ag", "2e", 0, 0.5, 0.5], ["Zn", "1c", 0.5, 0.5, 0]], "relaxed_in": "r²SCAN", "starting_structure": "a calculated one from the Alexandria database"}, "ground_state": {"method": "r²SCAN", "program": "our DFT code", "energy_above_hull_meV_per_atom": 95, "magnetic_order": "none"}, "notes_on_the_results": {"notes": ["At Pd and Ag, a coarser mesh of k-points may change the gradient by up to a quarter, or by 0.04 × 10²¹ V/m² where it is small.", "Where the asymmetry is near 1, Vzz's sign and axis say little."]}, "run_times": {"this_property": ["Our DFT code, r²SCAN single point with electric field gradients (4 atoms, 15,200 k-points): 12 s on 16 vCPUs (AMD EPYC).", "Our DFT code, r²SCAN single point with electric field gradients (4 atoms, 6,300 k-points): 64 s on 4 vCPUs (Intel Xeon).", "Together these used 7.5 vCPU-minutes."]}}